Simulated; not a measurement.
{"property": "capture of carriers at a defect's level", "host": "α-Al₂O₃", "formula": "Al2O3", "space_group": "R-3c", "defect": "N on a site of O next to a vacancy of O", "symbol": "N_O–v_O", "level": "(0/-1)", "series": ["Capture at the levels of N_O–v_O in α-Al₂O₃", "Capture at the (0/-1) level of N_O in α-Al₂O₃, alone and with a neighbouring defect", "Capture at the (0/-1) level of v_O in α-Al₂O₃, alone and with a neighbouring defect"], "method": "Every value is calculated by DFT, and not measured, in our plane-wave PAW DFT code. Each is under its method's name: the screened hybrid HSE06; DD-r²SCAN, which is r²SCAN with a share of 1/ε∞ = 0.322 of unscreened exact exchange; the middle-range hybrid HISS; or plain r²SCAN, whose gap is too narrow. The cell has 190 sites, on r²SCAN's lattice, with one mean-value k-point and smooth cutoffs centred on 510 eV (HSE06 and HISS) and 540 eV (DD-r²SCAN and r²SCAN). Each charge's start came from a search of many sites, shapes and spins in r²SCAN and HSE06, on an earlier build. HSE06 relaxed those starts. To find two states that a downhill path joins, one charge's structure is then given the other charge and relaxed. Each method relaxed both states at those spins, and followed each along the line through the minima, with closed shells kept unpolarised. Lower electronic states were searched for at both minima's structures, and not at the other points. The points take a looser SCF tolerance than the default, which moved a test's energy by under 0.2 meV. Where the carrier leaves its orbital on the defect, the difference of the two curves is extended as a straight line. Levels have Kumagai and Oba's correction (Phys. Rev. B 89, 195205), and count from that method's own band edges. The ions beyond the cell are added, as a second vibration that a point charge displaces, to the relaxation energies, Huang–Rhys factors, light, barriers and cross-sections. Cross-sections follow Alkauskas, Yan and Van de Walle (Phys. Rev. B 90, 075202), on each method's anharmonic curves. All take HSE06's electron–phonon coupling with the bands within 26 meV of the edge, uncorrected for the cell's charge, and a point charge's Sommerfeld factor at HSE06's harmonic mean mass. That analysis is by our own code. There is no spin–orbit coupling, dispersion term, vibrational entropy or narrowing of the gap by vibrations.", "lab_check": {"result": "This kind missed most of the marks that were set before it was compared with measurements. Only its levels passed. The figures are HSE06's, mostly for Si, Ge and GaN, and no gate oxide or silicon nitride was checked.", "levels": "Passed in HSE06 and DD-r²SCAN, and missed in the other two. 55 of 57 were found, and missed by 0.13 eV on average (10% of the gap), and by up to 0.67. DD-r²SCAN's missed by 0.13, HISS's by 0.18 and r²SCAN's by 0.28. Differences within a host missed by 0.14 eV, which is 90% of their mean size, though those over 0.2 eV had the right sign in 93% of pairs. The only three in oxides (Ga₂O₃ and ZnO) were all about 0.4 eV too shallow (34 to 71% of their depth). HSE06's gaps of GaN and AlN are 8% too narrow, and the other hybrids' 5 to 16% too wide. Oxides' gaps may be further off.", "relaxation_energies": "Missed. 20 were too large by 0.17 eV on average (53% of the measured mean), as an offset and not a factor, and the other hybrids' were larger still. In GaN about 0.07 eV of that comes from how the measured ones are defined. Changes within a host were good to 28%, and those over 0.1 eV had the right sign in 96% of pairs. Ten phonon energies were 37% too low, largely as they leave out the ions beyond the cell.", "light": "Missed. All 16 energies were too low, by 0.45 eV on average (17%; DD-r²SCAN's missed by 12% and HISS's by 11%) and by up to 1.3 in ZnO, though changes over 0.2 eV within a host all had the right sign. Ten widths in GaN were within 11% on average, but their order was unreliable.", "cross_sections": "Missed badly. 30 of 44 got a value. The 16 that release under three times their relaxation energy were off by a median factor of 10, and by up to 10⁵. The other 14 were off by a median factor of about 6,000, and by up to 10¹⁰ or more, nearly all too low, as were all 7 at attractive centres.", "barriers": "Missed. The cross-sections' own had a value for only 11, which missed by 0.02 eV on average, or as much as their size. Of the 16 classical barriers on the curves, 8 were under 0.1 eV, and the rest were 0.12 to 2.3 eV. So a high barrier or a small cross-section here doesn't show that the real capture is slow."}, "known_error": "A random sample, of 69 levels of 25 defects, was repeated in HSE06 in a cell about twice as large, at one k-point. In gaps over 2 eV the levels moved by 0.3% of the gap on average, the relaxation energies by 1.5% of their mean and the barriers by 5% of theirs. In narrower gaps those were 1.3%, 7% and 27%, the last mostly in a few cases. Cross-sections typically moved under twofold, but at worst by over 10⁵ (in Ge). By the later, fuller set of those repeats, about one in nine distances between the minima, and one in seven Huang–Rhys factors, moved by 10% or more. Searching 26 crossings in all coordinates changed their barriers by about 20% of their mean, and lowered 5 by over 0.1 eV. In a small cell, VASP's HSE06 repeated 172 sums of the two relaxation energies to 0.3% of their mean in the wider gaps, and to 0.5% in the narrower. In one more it ended in another electronic state, and was 55% higher. A barrier that rests on an extended curve is rough. Searching 61 defects again, with three times the random moves, found a lower state at 7 of their 183 stable charges (4%).", "definitions": "Q is the mass-weighted distance along the straight line from the higher charge's minimum (x = 0) to the lower's (x = 1). A charge's relaxation energy is its energy at the other's structure above its own minimum. Its phonon energy is from the cell's curvature along Q about that minimum, and its Huang–Rhys factor counts the phonons in its relaxation. A barrier on the curves is the least classical energy at which the two states meet, with the carrier at its band's edge. Tunnelling or a crossing off the line can make a real activation energy far lower, and a repulsive centre's field adds to it. Marcus's is (released − λ)²/4λ, for the mean relaxation energy λ, where the two are within twofold. A capture is inverted if it releases more than the final charge's relaxation energy. Light's energies are vertical ones, between the level and that band's edge. They're given where they lie in the gap and both charges keep the carrier on the defect, and don't show that it glows. A width is at half height, for a Gaussian. It takes one vibration along the line for all those in the cell, and so is narrower than they would give wherever soft and stiff ones both take part. A cross-section is for direct capture by many phonons alone, into one final structure, and is the coefficient over √(3kT/m), with the density-of-states mass. It leaves out capture through excited or hydrogen-like states, other vibrations, Auger capture and light, so a real one can be far larger. The carrier is taken to be in its band, though many oxides trap holes by themselves. A host's atom between the sites, with an empty site beside it, has sometimes just swung aside by about 1 Å, with its bonds whole. A small v is a vacancy.", "band_gap_eV": {"HSE06": 8.11, "DD-r²SCAN": 10.15, "HISS": 9.45, "r²SCAN": 7.15}, "level_above_valence_band_eV": {"HSE06": 4.65, "DD-r²SCAN": 5.9, "HISS": 5.42, "r²SCAN": 3.93}, "distance_between_the_minima_u½Å": {"HSE06": 2.03, "DD-r²SCAN": 2.01, "HISS": 2.06, "r²SCAN": 1.98}, "longest_move_of_an_atom_Å": {"HSE06": 0.24, "DD-r²SCAN": 0.24, "HISS": 0.24, "r²SCAN": 0.24}, "part_of_each_relaxation_energy_from_ions_beyond_the_cell_eV": 0.39, "states": [{"charge": 0, "net_spin_μB": 1, "structure_in_HSE06": "One N lies on a 4-fold site of O, with 4 Al at 1.83 to 1.88 Å. A 4-fold site of O is empty, 2.41 Å from the N.", "relaxation_energy_eV": {"HSE06": 1.66, "DD-r²SCAN": 1.72, "HISS": 1.77, "r²SCAN": 1.6}, "phonon_energy_meV": {"HSE06": 52, "DD-r²SCAN": 54, "HISS": 54, "r²SCAN": 52}, "Huang_Rhys_factor": {"HSE06": 28.0, "DD-r²SCAN": 28.0, "HISS": 29.0, "r²SCAN": 27.0}}, {"charge": -1, "net_spin_μB": 0, "structure_in_HSE06": "One N lies on a 4-fold site of O, with 4 Al at 1.83 to 1.88 Å. A 4-fold site of O is empty, 2.46 Å from the N.", "relaxation_energy_eV": {"HSE06": 1.59, "DD-r²SCAN": 1.64, "HISS": 1.68, "r²SCAN": 1.55}, "phonon_energy_meV": {"HSE06": 51, "DD-r²SCAN": 52, "HISS": 51, "r²SCAN": 51}, "Huang_Rhys_factor": {"HSE06": 27.0, "DD-r²SCAN": 28.0, "HISS": 29.0, "r²SCAN": 26.0}}], "electron_capture": {"reaction": "N_O–v_O(0) + e⁻ → N_O–v_O(-1)", "centre": "neutral", "energy_released_eV": {"HSE06": 3.46, "DD-r²SCAN": 4.25, "HISS": 4.03, "r²SCAN": 3.22}, "Marcus's_barrier_eV": {"HSE06": 0.52, "DD-r²SCAN": 0.98, "HISS": 0.77, "r²SCAN": 0.43}, "emitted_light_eV": {"HSE06": 1.87, "DD-r²SCAN": 2.61, "HISS": 2.35, "r²SCAN": 1.67}, "its_width_at_0_K_eV": {"HSE06": 0.73, "DD-r²SCAN": 0.75, "HISS": 0.75, "r²SCAN": 0.73}, "absorbed_light_that_frees_the_carrier_eV": {"HSE06": 5.12, "DD-r²SCAN": 5.97, "HISS": 5.8, "r²SCAN": 4.82}, "direct_multiphonon_cross_section_at_300_K_cm²": {"HSE06": 7e-19, "DD-r²SCAN": 1.1e-22, "HISS": 4e-21, "r²SCAN": 4.9e-18}, "its_range_among_the_hybrids_in_decades": 3.8, "in_HSE06": {"coupling_eV_per_u½Å": 0.13, "coupling_taken_at": "N_O–v_O(-1)", "Sommerfeld_factor_at_300_K": 1.0, "coefficient_at_300_K_cm³_per_s": 1.3e-11, "cross_section_cm²": {"150 K": 3.8e-19, "450 K": 2.2e-18}, "its_activation_energy_near_300_K_eV": 0.05}}, "hole_capture": {"reaction": "N_O–v_O(-1) + h⁺ → N_O–v_O(0)", "centre": "attractive", "energy_released_eV": {"HSE06": 4.65, "DD-r²SCAN": 5.9, "HISS": 5.42, "r²SCAN": 3.93}, "barrier_rests_on_an_extended_curve_in": "HSE06, DD-r²SCAN and HISS", "barrier_on_the_curves_eV": {"DD-r²SCAN": "over 2.5"}, "Marcus's_barrier_eV": {"HSE06": 1.41, "DD-r²SCAN": "over 2.5", "HISS": 1.98, "r²SCAN": 0.88}, "emitted_light_eV": {"HSE06": 3.0, "DD-r²SCAN": 4.18, "HISS": 3.65, "r²SCAN": 2.33}, "its_width_at_0_K_eV": {"HSE06": 0.76, "DD-r²SCAN": 0.78, "HISS": 0.79, "r²SCAN": 0.75}, "absorbed_light_that_frees_the_carrier_eV": {"HSE06": 6.24, "DD-r²SCAN": 7.54, "HISS": 7.09, "r²SCAN": 5.48}, "doubts_on_the_cross_section": "An attractive centre often captures much faster through its hydrogen-like states.", "direct_multiphonon_cross_section_at_300_K_cm²": {"HSE06": "under 1e-24", "DD-r²SCAN": "under 1e-24", "HISS": "under 1e-24", "r²SCAN": 5.2e-23}, "in_HSE06": {"coupling_eV_per_u½Å": 0.0024, "coupling_taken_at": "N_O–v_O(0)", "Sommerfeld_factor_at_300_K": 15.0}}, "agreement_between_methods": {"the_level_lies": {"in the gap's upper half": "HSE06, DD-r²SCAN, HISS and r²SCAN"}, "the_lower_barrier_on_the_curves_is": {"the electron's": "HSE06, DD-r²SCAN, HISS and r²SCAN"}, "the_electron's_capture_is": {"inverted": "HSE06, DD-r²SCAN, HISS and r²SCAN"}, "the_hole's_capture_is": {"inverted": "HSE06, DD-r²SCAN, HISS and r²SCAN"}, "range_of_λ_among_the_hybrids_as_percent_of_its_mean": 6}, "atoms_in_HSE06": {"orbital_that_takes_the_carrier": "By Löwdin's projections at x = 0.5 and one k-point, which can make like atoms differ, it has 25% on Al5 (mostly p), 22% on Al6 (mostly p), 8% on N1 (mostly p), 8% on Al2 (mostly p) and 7% on Al3 (mostly p), and 1% on the half of the atoms that is furthest from the defect.", "bonds_and_near_distances_that_change_most_Å_from_0_to_-1": ["Al6–Al5 3.386 → 2.950", "Al3–Al6 3.669 → 3.385", "Al2–Al5 3.682 → 3.407", "Al5–O3 1.899 → 2.117", "Al6–O4 1.897 → 2.114", "O2–Al5 1.945 → 2.000", "O1–Al6 1.944 → 1.999", "Al8–O4 1.995 → 1.941", "Al7–O3 1.986 → 1.936"], "shortest_distances_between_a_vacancy's_neighbours_Å": ["Al–Al 2.73 → 2.64 (2.65 in the perfect crystal)", "Al–Al 2.92 → 2.74 (2.79 in the perfect crystal)", "Al–Al 2.95 → 2.76 (2.79 in the perfect crystal)", "Al–Al 3.39 → 2.95 (3.22 in the perfect crystal)", "Al–Al 3.67 → 3.39 (3.50 in the perfect crystal)", "Al–Al 3.68 → 3.41 (3.50 in the perfect crystal)"], "columns": "atom | place at x = 0, in Å from the defect's middle | move to x = 1, in Å | moments at x = 0 and 1, in μB | Bader charges likewise", "nearest_atoms": ["N1 | -1.04 -0.60 0.00 | -0.05 -0.02 -0.01 | 0.06 0.00 | -2.47 -2.47", "Al1 | -0.40 -2.12 -0.81 | -0.01 0.00 0.00 | 0.01 0.00 | 2.57 2.57", "Al2 | -0.51 0.57 1.36 | 0.04 0.00 -0.05 | 0.09 0.00 | 2.54 2.53", "Al3 | -0.52 0.56 -1.37 | 0.05 -0.01 0.04 | 0.09 0.00 | 2.54 2.53", "Al4 | -2.74 -0.77 0.79 | -0.01 0.00 0.00 | 0.01 0.00 | 2.57 2.57", "Al5 | 2.00 2.03 -0.90 | -0.10 -0.17 0.14 | 0.22 0.00 | 2.21 1.78", "Al6 | 2.00 -0.84 0.90 | -0.10 0.17 -0.14 | 0.20 0.00 | 2.32 1.96", "O1 | 2.69 0.48 2.14 | 0.01 0.02 0.02 | 0.03 0.00 | -1.74 -1.74", "O2 | 2.69 0.71 -2.16 | 0.02 -0.02 -0.02 | 0.03 0.00 | -1.74 -1.74", "O3 | 2.69 3.25 -2.18 | 0.01 -0.03 0.01 | 0.00 0.00 | -1.73 -1.72", "O4 | 2.71 -2.06 2.18 | 0.00 0.03 -0.01 | 0.00 0.00 | -1.73 -1.72", "Al7 | 1.96 1.97 -3.52 | 0.01 0.00 0.06 | 0.00 0.00 | 2.59 2.59", "Al8 | 1.96 -0.78 3.52 | 0.01 0.00 -0.06 | 0.00 0.00 | 2.58 2.59"]}, "curves_in_HSE06": {"columns": "x | Q in u½Å | the cell's energy in eV above its own minimum, of N_O–v_O(0) | of N_O–v_O(-1). Brackets mark a point that the curve leaves out, as one charge's electrons are changing their state there or before it, and a dash one that wasn't obtained.", "points": ["-1.28 | -2.60 | 2.632 | (6.241)", "-0.97 | -1.97 | 1.423 | 4.626", "-0.65 | -1.32 | 0.616 | 3.254", "-0.33 | -0.67 | 0.149 | 2.102", "0.00 | 0.00 | 0.000 | 1.198", "0.25 | 0.51 | 0.082 | 0.679", "0.50 | 1.01 | 0.324 | 0.305", "0.75 | 1.52 | 0.718 | 0.077", "1.00 | 2.03 | 1.260 | 0.000", "1.34 | 2.71 | 2.220 | 0.148", "1.68 | 3.40 | 3.417 | 0.614", "2.01 | 4.08 | (4.694) | 1.418", "2.34 | 4.75 | – | 2.627"]}, "host_crystal": {"primitive_cell_Å": ["-4.7596 0.0000 0.0000", "2.3798 -4.1219 0.0000", "-2.3798 1.3740 4.3321"], "supercell_matrix": [[-2, -3, -1], [0, 2, -1], [3, 0, -1]], "nearest_image_Å": 12.7, "means_over_directions_in_r²SCAN": {"optical_permittivity": 3.1, "static_permittivity": 10.1, "mean_longitudinal_optical_phonon_meV": 108}, "masses_of_one_band_and_valley_in_HSE06": {"electron": {"density_of_states": 0.38, "harmonic_mean": 0.38}, "hole": {"density_of_states": 2.1, "harmonic_mean": 0.9}}}, "run_times": ["HSE06 relaxation and search for lower electronic states in our DFT code, 3 runs (189 atoms): 20 to 22 s each on one H100.", "HSE06 in our DFT code: both charges' relaxations, the points of both curves, and the searches for lower electronic states (189 atoms): 156 s on one H100.", "HSE06 relaxation of the perfect supercell, and band edges in the primitive cell, in our DFT code (190 atoms): 22 s on one H200.", "HSE06 electron–phonon couplings with the band edges in our DFT code (189 atoms): 103 s on one H100.", "DD-r²SCAN in our DFT code: both charges' relaxations, the points of both curves, and the searches for lower electronic states (189 atoms): 216 s on one H100.", "DD-r²SCAN relaxation of the perfect supercell, and band edges in the primitive cell, in our DFT code (190 atoms): 14 s on one H200.", "HISS in our DFT code: both charges' relaxations, the points of both curves, and the searches for lower electronic states (189 atoms): 178 s on one H100.", "HISS relaxation of the perfect supercell, and band edges in the primitive cell, in our DFT code (190 atoms): 28 s on one H200.", "r²SCAN in our DFT code: both charges' relaxations, the points of both curves, and the searches for lower electronic states (189 atoms): 712 s on 32 vCPUs (AMD EPYC 9755).", "r²SCAN relaxation of the perfect supercell, and band edges in the primitive cell, in our DFT code (190 atoms): 12 s on 32 vCPUs (AMD EPYC)."]}